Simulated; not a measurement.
{"material": "amorphous Lu₂O₃ on InGaSb₂", "family": "amorphous insulators on silicon, germanium and other cubic channels", "design": {"channel": "InGaSb2", "host": "Lu", "guest": null, "share": 0.5, "nitrogen": 0}, "what": "one periodic stack of amorphous Lu₂O₃ and InGaSb₂(001), with two interfaces", "formula": "Ga24In24Lu64O108Sb40", "method": "A stack is periodic, with two abrupt interfaces on InGaSb₂(001), and has no native oxide, interlayer, hydrogen or fixed charge. Both of the channel's faces end in Ga and In. The insulator has just enough extra anions to take the electrons of the faces' cut bonds. The channel is an unstrained, ordered cell of eight atoms, and not a random alloy. The insulator was melted and quenched between the faces by the learned potential PET-MAD, with every mass set to 25 u, under restraints that keep the channel whole, its back bonds free of anions, the anions apart and the film unpolarised. Then r²SCAN relaxed it for up to about eight steps at one k-point, with the channel's inner planes held, and lined up the two sides by the potentials at their atoms. The insulator's edges are medians over 6 cells of the glass alone, which PET-MAD quenched and r²SCAN relaxed. They are from PBE0 with 1/ε∞ of exact exchange, in one snapshot of PET-MAD's zero-point and 300 K vibrations. The channel's edges are HSE06's at r²SCAN's lattice, with the valence edge raised as spin–orbit coupling raises r²SCAN's. The code is our DFT code, but for the channel's lattice and spin–orbit shift and the glass's ε∞, which are VASP's.", "check_against_measurements": {"summary": "This method failed its check, against internal photoemission from one group on 12 channels and photoemission from seven groups on silicon. Between channels, a change in the insulator's conduction edge over the channel's valence edge was 0.68 eV off (root mean square), where 0.5 was allowed and predicting no change gives 0.70. A change of insulator was 0.69 eV off for electrons, against 0.64, and 0.87 for holes, against 0.92. Without silica, both were about twice as far off as predicting no change. Against internal photoemission, the conduction edges of insulators other than silica lay 0.5 eV too low on silicon, on average, and 0.5 eV too high on germanium. Barriers for holes were 0.7 eV too high on average, and Al₂O₃'s and HfO₂'s on silicon 0.9 to 2.3 eV too high. Nine of the alloy channels weren't compared, SiGe among them. The channel's gap, which the barrier for electrons subtracts, is unchecked, as are the density, the permittivity and the bonds.", "properties": {}}, "caveats": ["The potential feels no long-range field, and it sets where the ions near the interface end up, and so the interface's dipole. Melting eight pairs again in r²SCAN moved their mean barriers by up to 0.7 eV, and the standard errors leave that out.", "A stack has a gap if r²SCAN gives it over 0.3 eV at its one k-point. The others are averaged in, and the mean is unsound if they are the majority.", "By our own rule, a cell is partly crystallised if its cations' strongest Bragg peak is over half a perfect crystal's. Glassy ones have 0.15 to 0.4 of it, and some lie between.", "The hybrid's gaps of these glasses can miss those of real films by about 2 eV either way. Silica's is 9.9 eV against a measured 8.9 (Afanas'ev and Stesmans, 2000)."], "caution": "Some of these results are doubtful; see the notes after them.", "this_stack": {"electron_barrier_ev": 2.883, "hole_barrier_ev": 2.491, "r2scan_gap_at_one_k_point_ev": 1.065}, "mean_of_all_stacks": {"electron_barrier_ev": 2.675, "hole_barrier_ev": 2.699, "percent_with_a_gap": 90.0}, "partly_crystallised": false, "strongest_bragg_peak_of_the_cations": 0.297, "mean_atom_of_the_channel_faces": {"bonds_to_insulator_anions": 2.125, "bonds_to_insulator_cations": 0.125, "bonds_along_the_face": 0.0, "share_with_under_four_bonds": 0.0}, "largest_force_left_ev_angstrom": 0.238, "quench_ps": 13.8, "structure_from_learned_potential": {"lattice_angstrom": [[12.697, 0.0, 0.0], [0.0, 12.697, 0.0], [0.0, 0.0, 32.831]], "sites_fractional": [["Ga", 0.0213, 0.0397, 0.4735], ["In", 0.219, 0.2637, 0.4846], ["Ga", 0.0035, 0.5372, 0.4866], ["In", 0.2248, 0.7258, 0.4778], ["Ga", 0.543, 0.0682, 0.4873], ["In", 0.7495, 0.2587, 0.479], ["Ga", 0.5173, 0.554, 0.495], ["In", 0.7256, 0.7321, 0.4784], ["Sb", 0.0984, 0.3921, 0.4362], ["Sb", 0.3866, 0.1503, 0.4391], ["Sb", 0.1208, 0.885, 0.4337], ["Sb", 0.3914, 0.6314, 0.4373], ["Sb", 0.6097, 0.3958, 0.4408], ["Sb", 0.8779, 0.1326, 0.4285], ["Sb", 0.6073, 0.8914, 0.4404], ["Sb", 0.8819, 0.6333, 0.4331], ["Ga", 0.0026, 0.2553, 0.3854], ["In", 0.2638, 0.0124, 0.388], ["Ga", 0.0017, 0.7558, 0.3856], ["In", 0.2525, 0.5004, 0.3887], ["Ga", 0.5061, 0.2622, 0.3881], ["In", 0.7448, 0.9927, 0.3864], ["Ga", 0.5037, 0.7599, 0.3881], ["In", 0.7488, 0.4978, 0.3872], ["Sb", 0.1164, 0.125, 0.3384], ["Sb", 0.3836, 0.375, 0.3384], ["Sb", 0.1164, 0.625, 0.3384], ["Sb", 0.3836, 0.875, 0.3384], ["Sb", 0.6164, 0.125, 0.3384], ["Sb", 0.8836, 0.375, 0.3384], ["Sb", 0.6164, 0.625, 0.3384], ["Sb", 0.8836, 0.875, 0.3384], ["Ga", 0.0, 0.0, 0.2901], ["In", 0.25, 0.25, 0.2901], ["Ga", 0.0, 0.5, 0.2901], ["In", 0.25, 0.75, 0.2901], ["Ga", 0.5, 0.0, 0.2901], ["In", 0.75, 0.25, 0.2901], ["Ga", 0.5, 0.5, 0.2901], ["In", 0.75, 0.75, 0.2901], ["Sb", 0.1164, 0.375, 0.2417], ["Sb", 0.3836, 0.125, 0.2417], ["Sb", 0.1164, 0.875, 0.2417], ["Sb", 0.3836, 0.625, 0.2417], ["Sb", 0.6164, 0.375, 0.2417], ["Sb", 0.8836, 0.125, 0.2417], ["Sb", 0.6164, 0.875, 0.2417], ["Sb", 0.8836, 0.625, 0.2417], ["Ga", 0.0, 0.25, 0.1934], ["In", 0.25, 0.0, 0.1934], ["Ga", 0.0, 0.75, 0.1934], ["In", 0.25, 0.5, 0.1934], ["Ga", 0.5, 0.25, 0.1934], ["In", 0.75, 0.0, 0.1934], ["Ga", 0.5, 0.75, 0.1934], ["In", 0.75, 0.5, 0.1934], ["Sb", 0.1164, 0.125, 0.145], ["Sb", 0.3836, 0.375, 0.145], ["Sb", 0.1164, 0.625, 0.145], ["Sb", 0.3836, 0.875, 0.145], ["Sb", 0.6164, 0.125, 0.145], ["Sb", 0.8836, 0.375, 0.145], ["Sb", 0.6164, 0.625, 0.145], ["Sb", 0.8836, 0.875, 0.145], ["Ga", 0.9983, 0.9996, 0.0955], ["In", 0.257, 0.2442, 0.0964], ["Ga", 0.0006, 0.4955, 0.0965], ["In", 0.2543, 0.7459, 0.0953], ["Ga", 0.5007, 0.9956, 0.0964], ["In", 0.7602, 0.2411, 0.0958], ["Ga", 0.4909, 0.5035, 0.0971], ["In", 0.7513, 0.7508, 0.0965], ["Sb", 0.1168, 0.3621, 0.0483], ["Sb", 0.3776, 0.1096, 0.0458], ["Sb", 0.1214, 0.8772, 0.0484], ["Sb", 0.3693, 0.6115, 0.0422], ["Sb", 0.6077, 0.3656, 0.0569], ["Sb", 0.886, 0.115, 0.0405], ["Sb", 0.6177, 0.8744, 0.0473], ["Sb", 0.8824, 0.6204, 0.0481], ["Ga", 0.0379, 0.2171, 0.9955], ["In", 0.2336, 0.0039, 0.9914], ["Ga", 0.0187, 0.7357, 0.0049], ["In", 0.2014, 0.504, 0.9915], ["Ga", 0.5142, 0.2282, 0.0062], ["In", 0.7174, 0.0208, 0.9932], ["Ga", 0.5138, 0.7288, 0.0037], ["In", 0.7099, 0.5177, 0.0115], ["O", 0.4439, 0.5496, 0.721], ["O", 0.7181, 0.7088, 0.7806], ["O", 0.9722, 0.6362, 0.622], ["O", 0.0978, 0.4187, 0.6755], ["Lu", 0.2992, 0.5369, 0.8795], ["O", 0.8658, 0.3499, 0.8859], ["O", 0.6781, 0.7077, 0.6061], ["O", 0.276, 0.1529, 0.8948], ["Lu", 0.8494, 0.2302, 0.7556], ["Lu", 0.8716, 0.3947, 0.5784], ["Lu", 0.803, 0.5503, 0.7613], ["O", 0.3536, 0.016, 0.799], ["Lu", 0.1884, 0.9975, 0.783], ["O", 0.9768, 0.7943, 0.9554], ["Lu", 0.8615, 0.8669, 0.9172], ["O", 0.2816, 0.3042, 0.5411], ["O", 0.6385, 0.2942, 0.809], ["Lu", 0.3274, 0.7611, 0.619], ["O", 0.0158, 0.0379, 0.7831], ["Lu", 0.6314, 0.4989, 0.5736], ["Lu", 0.5227, 0.0104, 0.6113], ["O", 0.4898, 0.1759, 0.5916], ["Lu", 0.012, 0.8103, 0.6328], ["Lu", 0.1937, 0.7816, 0.8384], ["O", 0.4336, 0.6264, 0.8966], ["Lu", 0.493, 0.5985, 0.661], ["Lu", 0.4366, 0.9025, 0.6948], ["O", 0.8591, 0.6445, 0.7056], ["O", 0.0907, 0.1821, 0.658], ["Lu", 0.209, 0.0355, 0.6411], ["O", 0.432, 0.752, 0.6687], ["Lu", 0.3762, 0.0455, 0.8631], ["Lu", 0.6761, 0.0808, 0.7035], ["O", 0.8628, 0.2892, 0.5238], ["Lu", 0.3709, 0.3907, 0.7125], ["Lu", 0.4123, 0.2172, 0.6516], ["Lu", 0.3896, 0.1649, 0.7663], ["Lu", 0.7032, 0.8234, 0.6614], ["O", 0.17, 0.4962, 0.5943], ["Lu", 0.0602, 0.2324, 0.8136], ["O", 0.6056, 0.7518, 0.861], ["O", 0.6028, 0.6195, 0.9839], ["Lu", 0.8222, 0.3234, 0.9457], ["O", 0.9853, 0.564, 0.7661], ["Lu", 0.7556, 0.5724, 0.6612], ["Lu", 0.1093, 0.9159, 0.5521], ["O", 0.8405, 0.3341, 0.6396], ["O", 0.1655, 0.019, 0.7141], ["Lu", 0.1461, 0.1854, 0.7199], ["O", 0.0236, 0.2834, 0.7493], ["O", 0.3584, 0.8523, 0.8542], ["O", 0.2566, 0.9381, 0.9338], ["O", 0.1283, 0.608, 0.4995], ["O", 0.2676, 0.1842, 0.6154], ["O", 0.5167, 0.0213, 0.8957], ["O", 0.2324, 0.7901, 0.5378], ["O", 0.4466, 0.3307, 0.7683], ["Lu", 0.8459, 0.6869, 0.5776], ["O", 0.2553, 0.0028, 0.5656], ["Lu", 0.342, 0.1528, 0.5595], ["Lu", 0.3569, 0.8005, 0.9152], ["Lu", 0.719, 0.8817, 0.7705], ["O", 0.8092, 0.8678, 0.8501], ["Lu", 0.7695, 0.7028, 0.8464], ["Lu", 0.6036, 0.7999, 0.5588], ["O", 0.494, 0.7993, 0.5106], ["O", 0.2108, 0.4257, 0.931], ["O", 0.1223, 0.8285, 0.7789], ["Lu", 0.1283, 0.0577, 0.9018], ["O", 0.8455, 0.8396, 0.6189], ["O", 0.2048, 0.1698, 0.783], ["Lu", 0.9697, 0.1764, 0.5436], ["O", 0.5896, 0.9434, 0.6637], ["O", 0.8488, 0.1145, 0.5862], ["Lu", 0.9778, 0.9073, 0.8262], ["Lu", 0.041, 0.3702, 0.8987], ["O", 0.4763, 0.4859, 0.5417], ["O", 0.6059, 0.3046, 0.8886], ["O", 0.6623, 0.9638, 0.5756], ["Lu", 0.7508, 0.4064, 0.8408], ["O", 0.6193, 0.5222, 0.7893], ["O", 0.6985, 0.4246, 0.9595], ["O", 0.8027, 0.3884, 0.7771], ["O", 0.0709, 0.9599, 0.6112], ["O", 0.8848, 0.1241, 0.6998], ["O", 0.4552, 0.3017, 0.9629], ["O", 0.3947, 0.4998, 0.8252], ["O", 0.5938, 0.947, 0.8124], ["Lu", 0.9234, 0.191, 0.6429], ["Lu", 0.1865, 0.8354, 0.7127], ["O", 0.71, 0.0877, 0.861], ["Lu", 0.5733, 0.6675, 0.7472], ["Lu", 0.8727, 0.1425, 0.8758], ["O", 0.7735, 0.7213, 0.9118], ["O", 0.8958, 0.8479, 0.7721], ["Lu", 0.6239, 0.1491, 0.9132], ["O", 0.4512, 0.8616, 0.5895], ["Lu", 0.0941, 0.6372, 0.5637], ["Lu", 0.3144, 0.2894, 0.9282], ["O", 0.728, 0.9526, 0.935], ["O", 0.308, 0.2276, 0.7079], ["O", 0.7869, 0.1725, 0.9319], ["Lu", 0.1094, 0.577, 0.6523], ["Lu", 0.3745, 0.8914, 0.534], ["O", 0.5344, 0.0975, 0.743], ["Lu", 0.9283, 0.9787, 0.7293], ["O", 0.6077, 0.1402, 0.9798], ["O", 0.0287, 0.5378, 0.8959], ["Lu", 0.3213, 0.5769, 0.7765], ["O", 0.0269, 0.7494, 0.8564], ["O", 0.3988, 0.3887, 0.8907], ["O", 0.4448, 0.6944, 0.7907], ["O", 0.6583, 0.1588, 0.6417], ["O", 0.11, 0.6363, 0.9801], ["Lu", 0.5519, 0.42, 0.9265], ["O", 0.9847, 0.3148, 0.9591], ["O", 0.2258, 0.7008, 0.8998], ["O", 0.2393, 0.453, 0.7469], ["O", 0.5158, 0.3244, 0.6871], ["O", 0.9674, 0.0001, 0.526], ["Lu", 0.4458, 0.868, 0.7933], ["O", 0.6307, 0.5284, 0.8817], ["O", 0.1279, 0.6701, 0.7063], ["O", 0.7129, 0.4691, 0.7079], ["O", 0.4523, 0.0381, 0.5292], ["O", 0.0124, 0.8557, 0.6959], ["O", 0.6937, 0.3432, 0.5753], ["O", 0.5587, 0.8388, 0.742], ["Lu", 0.1579, 0.3191, 0.6251], ["Lu", 0.6182, 0.3719, 0.7506], ["Lu", 0.6767, 0.1785, 0.5765], ["O", 0.638, 0.6769, 0.6861], ["O", 0.0725, 0.396, 0.832], ["O", 0.4586, 0.1734, 0.8296], ["O", 0.7707, 0.8015, 0.5345], ["Lu", 0.6264, 0.1182, 0.8036], ["Lu", 0.4835, 0.3363, 0.8341], ["O", 0.7692, 0.9206, 0.7081], ["Lu", 0.0227, 0.5596, 0.8313], ["O", 0.7895, 0.5343, 0.5942], ["O", 0.6385, 0.6206, 0.5167], ["Lu", 0.6131, 0.6777, 0.922], ["O", 0.4963, 0.7854, 0.9518], ["O", 0.0133, 0.2829, 0.5891], ["O", 0.9527, 0.54, 0.5396], ["O", 0.9997, 0.7836, 0.5621], ["O", 0.3324, 0.3774, 0.6389], ["O", 0.3852, 0.6024, 0.6107], ["Lu", 0.0671, 0.6836, 0.9186], ["O", 0.9591, 0.9942, 0.888], ["O", 0.6062, 0.4888, 0.6356], ["Lu", 0.5242, 0.6062, 0.8387], ["O", 0.163, 0.7162, 0.6177], ["O", 0.1298, 0.1265, 0.9678], ["Lu", 0.8304, 0.944, 0.5677], ["O", 0.8445, 0.5571, 0.83], ["O", 0.2653, 0.8808, 0.6587], ["O", 0.7062, 0.2487, 0.7189], ["O", 0.7562, 0.0654, 0.7661], ["Lu", 0.6742, 0.3289, 0.6607], ["Lu", 0.9813, 0.7225, 0.738], ["Lu", 0.644, 0.9253, 0.8736], ["O", 0.1021, 0.1456, 0.5001], ["O", 0.3289, 0.8655, 0.7446], ["Lu", 0.0786, 0.4402, 0.7393], ["O", 0.3984, 0.0454, 0.6555], ["O", 0.1523, 0.9572, 0.8473], ["O", 0.6522, 0.1457, 0.5096], ["Lu", 0.3361, 0.4608, 0.5824], ["O", 0.0497, 0.1983, 0.879], ["O", 0.8933, 0.2079, 0.8174], ["O", 0.204, 0.6128, 0.8229]]}, "structure_after_r2scan": {"lattice_angstrom": [[12.697, 0.0, 0.0], [0.0, 12.697, 0.0], [0.0, 0.0, 32.831]], "sites_fractional": [["Ga", 0.0291, 0.0311, 0.4723], ["In", 0.2224, 0.259, 0.4856], ["Ga", 0.9997, 0.5394, 0.4861], ["In", 0.2291, 0.7192, 0.4769], ["Ga", 0.5423, 0.063, 0.4821], ["In", 0.7516, 0.2454, 0.4793], ["Ga", 0.5239, 0.5179, 0.4921], ["In", 0.6907, 0.7288, 0.4886], ["Sb", 0.1005, 0.39, 0.4375], ["Sb", 0.3871, 0.1537, 0.4369], ["Sb", 0.1243, 0.8768, 0.4322], ["Sb", 0.399, 0.6257, 0.4382], ["Sb", 0.6178, 0.3826, 0.4375], ["Sb", 0.8867, 0.1305, 0.4286], ["Sb", 0.6144, 0.8901, 0.4371], ["Sb", 0.8702, 0.6469, 0.4388], ["Ga", 0.0059, 0.258, 0.3851], ["In", 0.2644, 0.0116, 0.3883], ["Ga", 0.9959, 0.7507, 0.3867], ["In", 0.2535, 0.501, 0.3896], ["Ga", 0.5059, 0.2601, 0.3858], ["In", 0.7503, 0.9969, 0.3856], ["Ga", 0.5052, 0.7594, 0.3874], ["In", 0.7563, 0.5053, 0.3887], ["Sb", 0.1164, 0.125, 0.3384], ["Sb", 0.3836, 0.375, 0.3384], ["Sb", 0.1164, 0.625, 0.3384], ["Sb", 0.3836, 0.875, 0.3384], ["Sb", 0.6164, 0.125, 0.3384], ["Sb", 0.8836, 0.375, 0.3384], ["Sb", 0.6164, 0.625, 0.3384], ["Sb", 0.8836, 0.875, 0.3384], ["Ga", 0.0, 0.0, 0.2901], ["In", 0.25, 0.25, 0.2901], ["Ga", 0.0, 0.5, 0.2901], ["In", 0.25, 0.75, 0.2901], ["Ga", 0.5, 0.0, 0.2901], ["In", 0.75, 0.25, 0.2901], ["Ga", 0.5, 0.5, 0.2901], ["In", 0.75, 0.75, 0.2901], ["Sb", 0.1164, 0.375, 0.2417], ["Sb", 0.3836, 0.125, 0.2417], ["Sb", 0.1164, 0.875, 0.2417], ["Sb", 0.3836, 0.625, 0.2417], ["Sb", 0.6164, 0.375, 0.2417], ["Sb", 0.8836, 0.125, 0.2417], ["Sb", 0.6164, 0.875, 0.2417], ["Sb", 0.8836, 0.625, 0.2417], ["Ga", 0.0, 0.25, 0.1934], ["In", 0.25, 0.0, 0.1934], ["Ga", 0.0, 0.75, 0.1934], ["In", 0.25, 0.5, 0.1934], ["Ga", 0.5, 0.25, 0.1934], ["In", 0.75, 0.0, 0.1934], ["Ga", 0.5, 0.75, 0.1934], ["In", 0.75, 0.5, 0.1934], ["Sb", 0.1164, 0.125, 0.145], ["Sb", 0.3836, 0.375, 0.145], ["Sb", 0.1164, 0.625, 0.145], ["Sb", 0.3836, 0.875, 0.145], ["Sb", 0.6164, 0.125, 0.145], ["Sb", 0.8836, 0.375, 0.145], ["Sb", 0.6164, 0.625, 0.145], ["Sb", 0.8836, 0.875, 0.145], ["Ga", 0.9992, 0.9971, 0.0966], ["In", 0.2581, 0.2437, 0.0967], ["Ga", 0.0012, 0.4951, 0.0966], ["In", 0.2558, 0.7438, 0.0956], ["Ga", 0.5033, 0.9937, 0.0961], ["In", 0.7611, 0.2404, 0.0966], ["Ga", 0.4923, 0.5021, 0.0975], ["In", 0.7499, 0.7529, 0.095], ["Sb", 0.1188, 0.3624, 0.0495], ["Sb", 0.3802, 0.1112, 0.0464], ["Sb", 0.1181, 0.8725, 0.05], ["Sb", 0.3734, 0.6105, 0.0429], ["Sb", 0.609, 0.3637, 0.0574], ["Sb", 0.8879, 0.1146, 0.0428], ["Sb", 0.6241, 0.8846, 0.0452], ["Sb", 0.8827, 0.6165, 0.0482], ["Ga", 0.0367, 0.2175, 0.9985], ["In", 0.2278, 0.0069, 0.9966], ["Ga", 0.0225, 0.7266, 0.0057], ["In", 0.2109, 0.4982, 0.9929], ["Ga", 0.5161, 0.2309, 0.0059], ["In", 0.7305, 0.0343, 0.9882], ["Ga", 0.5171, 0.7342, 0.0065], ["In", 0.7104, 0.515, 0.0118], ["O", 0.4358, 0.5371, 0.7219], ["O", 0.7179, 0.6901, 0.7859], ["O", 0.9866, 0.6226, 0.6237], ["O", 0.1038, 0.4049, 0.6756], ["Lu", 0.3068, 0.5175, 0.8819], ["O", 0.8684, 0.3329, 0.891], ["O", 0.7045, 0.6981, 0.6142], ["O", 0.2752, 0.1372, 0.8979], ["Lu", 0.8485, 0.2156, 0.7554], ["Lu", 0.8746, 0.3775, 0.5804], ["Lu", 0.8007, 0.5386, 0.7609], ["O", 0.3517, 0.004, 0.8012], ["Lu", 0.1837, 0.9918, 0.7901], ["O", 0.983, 0.7803, 0.9557], ["Lu", 0.8606, 0.848, 0.9193], ["O", 0.2872, 0.2909, 0.5422], ["O", 0.6432, 0.2774, 0.8063], ["Lu", 0.3298, 0.7614, 0.6193], ["O", 0.0095, 0.0344, 0.7945], ["Lu", 0.6339, 0.4747, 0.5719], ["Lu", 0.5418, 0.005, 0.6192], ["O", 0.4942, 0.156, 0.5919], ["Lu", 0.0402, 0.8026, 0.6341], ["Lu", 0.2005, 0.7684, 0.8401], ["O", 0.458, 0.5693, 0.9035], ["Lu", 0.4851, 0.5888, 0.6621], ["Lu", 0.4652, 0.8893, 0.6998], ["O", 0.8394, 0.6566, 0.7039], ["O", 0.0986, 0.1641, 0.6574], ["Lu", 0.2036, 0.0257, 0.6325], ["O", 0.4215, 0.7456, 0.6712], ["Lu", 0.3787, 0.0383, 0.8643], ["Lu", 0.6897, 0.0609, 0.7057], ["O", 0.8595, 0.271, 0.5264], ["Lu", 0.368, 0.3767, 0.7125], ["Lu", 0.4171, 0.2011, 0.6528], ["Lu", 0.3943, 0.1462, 0.7656], ["Lu", 0.7409, 0.7986, 0.6716], ["O", 0.1763, 0.4767, 0.594], ["Lu", 0.0559, 0.2185, 0.8145], ["O", 0.5972, 0.741, 0.8657], ["O", 0.6119, 0.6296, 0.9901], ["Lu", 0.8154, 0.3151, 0.9492], ["O", 0.9839, 0.5531, 0.763], ["Lu", 0.7437, 0.5599, 0.6592], ["Lu", 0.1196, 0.9025, 0.5479], ["O", 0.8475, 0.3134, 0.6406], ["O", 0.1431, 0.0035, 0.7243], ["Lu", 0.1492, 0.1692, 0.7207], ["O", 0.0235, 0.265, 0.7494], ["O", 0.3609, 0.8475, 0.8585], ["O", 0.2466, 0.933, 0.9405], ["O", 0.1294, 0.6043, 0.4985], ["O", 0.2773, 0.1743, 0.6153], ["O", 0.5159, 0.0123, 0.8992], ["O", 0.2539, 0.7872, 0.5347], ["O", 0.4468, 0.3134, 0.7675], ["Lu", 0.8603, 0.6713, 0.5811], ["O", 0.2622, 0.989, 0.5692], ["Lu", 0.3509, 0.1382, 0.5586], ["Lu", 0.3486, 0.8088, 0.9204], ["Lu", 0.7297, 0.8621, 0.778], ["O", 0.8074, 0.8443, 0.8525], ["Lu", 0.7652, 0.6678, 0.8525], ["Lu", 0.6273, 0.8045, 0.5746], ["O", 0.5411, 0.7827, 0.5199], ["O", 0.2173, 0.4186, 0.9333], ["O", 0.137, 0.8203, 0.7822], ["Lu", 0.1255, 0.0457, 0.9049], ["O", 0.8674, 0.8273, 0.6229], ["O", 0.2039, 0.1618, 0.7848], ["Lu", 0.9772, 0.1636, 0.5432], ["O", 0.6171, 0.9184, 0.6663], ["O", 0.8613, 0.0997, 0.5869], ["Lu", 0.9777, 0.8901, 0.832], ["Lu", 0.0372, 0.3585, 0.9], ["O", 0.4774, 0.4619, 0.5405], ["O", 0.6103, 0.2994, 0.8862], ["O", 0.6823, 0.9653, 0.5784], ["Lu", 0.7747, 0.3688, 0.8363], ["O", 0.615, 0.5073, 0.7864], ["O", 0.6919, 0.4252, 0.9591], ["O", 0.8074, 0.3762, 0.7722], ["O", 0.0619, 0.9575, 0.6047], ["O", 0.8896, 0.1065, 0.7007], ["O", 0.4576, 0.3032, 0.9626], ["O", 0.3995, 0.4865, 0.8264], ["O", 0.597, 0.9342, 0.8161], ["Lu", 0.9311, 0.1713, 0.6434], ["Lu", 0.1941, 0.8313, 0.7163], ["O", 0.7108, 0.0764, 0.8639], ["Lu", 0.5717, 0.6532, 0.7491], ["Lu", 0.8712, 0.131, 0.8786], ["O", 0.7723, 0.7054, 0.9165], ["O", 0.9084, 0.8322, 0.7757], ["Lu", 0.6182, 0.1453, 0.9119], ["O", 0.4645, 0.8605, 0.5927], ["Lu", 0.1006, 0.6168, 0.5635], ["Lu", 0.3143, 0.2761, 0.9301], ["O", 0.7296, 0.9359, 0.9376], ["O", 0.3118, 0.2089, 0.7086], ["O", 0.7845, 0.1581, 0.9363], ["Lu", 0.1243, 0.5647, 0.6529], ["Lu", 0.4037, 0.8715, 0.5337], ["O", 0.54, 0.0738, 0.7442], ["Lu", 0.9448, 0.9693, 0.7343], ["O", 0.6059, 0.1414, 0.9791], ["O", 0.0326, 0.526, 0.8959], ["Lu", 0.3215, 0.5614, 0.7784], ["O", 0.0366, 0.7363, 0.8594], ["O", 0.3936, 0.3609, 0.8876], ["O", 0.442, 0.6832, 0.7933], ["O", 0.6603, 0.1374, 0.6418], ["O", 0.1165, 0.6282, 0.9828], ["Lu", 0.5496, 0.4186, 0.9221], ["O", 0.9799, 0.3116, 0.962], ["O", 0.2414, 0.6858, 0.9033], ["O", 0.2362, 0.4387, 0.7482], ["O", 0.5191, 0.3112, 0.6874], ["O", 0.976, 0.9877, 0.5238], ["Lu", 0.4486, 0.857, 0.7962], ["O", 0.6541, 0.5317, 0.8789], ["O", 0.1298, 0.667, 0.7044], ["O", 0.7139, 0.4534, 0.7058], ["O", 0.4456, 0.0258, 0.5208], ["O", 0.0143, 0.846, 0.6969], ["O", 0.6972, 0.322, 0.5804], ["O", 0.5704, 0.8244, 0.7473], ["Lu", 0.1638, 0.307, 0.6245], ["Lu", 0.6176, 0.3561, 0.7478], ["Lu", 0.6908, 0.1533, 0.5754], ["O", 0.6263, 0.6624, 0.6876], ["O", 0.0673, 0.3829, 0.8327], ["O", 0.4644, 0.1588, 0.83], ["O", 0.7776, 0.7872, 0.5403], ["Lu", 0.6306, 0.1026, 0.8047], ["Lu", 0.4876, 0.3219, 0.832], ["O", 0.7839, 0.9084, 0.7167], ["Lu", 0.0271, 0.547, 0.8307], ["O", 0.7911, 0.518, 0.5943], ["O", 0.6471, 0.5788, 0.5131], ["Lu", 0.6101, 0.6642, 0.9252], ["O", 0.488, 0.7732, 0.953], ["O", 0.0202, 0.2699, 0.5888], ["O", 0.9573, 0.5294, 0.5405], ["O", 0.0146, 0.7715, 0.5622], ["O", 0.3367, 0.3683, 0.6416], ["O", 0.3848, 0.5981, 0.6094], ["Lu", 0.0773, 0.6693, 0.9197], ["O", 0.955, 0.9826, 0.8917], ["O", 0.5987, 0.4807, 0.6333], ["Lu", 0.5311, 0.5904, 0.8391], ["O", 0.1761, 0.6953, 0.6143], ["O", 0.1267, 0.1253, 0.9709], ["Lu", 0.8572, 0.9283, 0.5713], ["O", 0.8516, 0.5348, 0.8289], ["O", 0.2295, 0.8702, 0.6543], ["O", 0.7104, 0.2323, 0.717], ["O", 0.7635, 0.06, 0.7693], ["Lu", 0.6777, 0.3105, 0.6584], ["Lu", 0.9777, 0.712, 0.735], ["Lu", 0.6418, 0.9094, 0.8773], ["O", 0.1115, 0.1343, 0.5001], ["O", 0.3436, 0.8616, 0.7432], ["Lu", 0.0758, 0.423, 0.7388], ["O", 0.415, 0.0279, 0.6609], ["O", 0.1526, 0.9413, 0.8533], ["O", 0.6502, 0.1354, 0.5085], ["Lu", 0.3434, 0.4496, 0.5842], ["O", 0.0479, 0.1864, 0.8804], ["O", 0.8789, 0.2199, 0.8217], ["O", 0.2063, 0.598, 0.8255]]}, "definitions": "The barrier for holes is the channel's valence edge less the insulator's, and that for electrons is the insulator's conduction edge less the channel's. By our own rule, the glass's valence edge passes over one filled level for every 20 anions, which in oxides usually puts it 0.2 to 0.7 eV under the highest, and with nitrogen can put it further. Its conduction edge passes over up to as many empty levels that are spread over fewer than ten atoms.", "notes_on_the_results": {"caveats": ["The channel has next to no gap in this calculation, and any that the real one has would lower the barrier for electrons."]}, "run_times": ["r²SCAN and HSE06 on the channel's crystal in our DFT code (8 atoms): 296 s on 16 vCPUs (Intel Xeon).", "melt, quench and vibrations of the glass with PET-MAD, 6 runs (100 atoms): 776 to 1,995 s each on 4 vCPUs (AMD EPYC, Intel Xeon).", "r²SCAN relaxation of the glass in our DFT code, 6 runs (100 atoms): 135 to 831 s each on 16 vCPUs (AMD EPYC).", "levels of the glass in our DFT code, once with HSE06 and twice with dielectric-dependent PBE0, 6 runs (100 atoms): 531 to 915 s each on 16 vCPUs (AMD EPYC, Intel Xeon).", "melt and quench of the insulator on the channel with PET-MAD, 10 runs (260 atoms): 646 to 1,400 s each on 16 vCPUs (AMD EPYC, Intel Xeon).", "r²SCAN relaxation of the stack in our DFT code, 10 runs (260 atoms): 502 to 1,540 s each on 16 vCPUs (AMD EPYC, Intel Xeon)."]}